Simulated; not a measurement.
{"formula": "Mg2CoH5", "space_group": "I4mm", "property": "spin–orbit splittings at the band edges", "method": {"name": "r²SCAN with spin–orbit coupling", "program": "dft", "known_error": "In our tests on 11 semiconductors with no atom heavier than tellurium, r²SCAN's split-off energies were typically 5% under the measured ones (in Carrier and Wei, arXiv:cond-mat/0403409), while its gaps are usually too narrow, and its spin splittings have had only one test against measurement (Sakano et al., arXiv:1205.3005)."}, "notes": ["The bands, and so the gap, were made self-consistent with spin–orbit coupling, with no atom moved.", "Coordinates of k are in the reciprocal axes of the conventional cell."], "caution": "Some of these results are doubtful; see the notes after them.", "values": {"r²SCAN_gap_without_the_coupling_eV": 0.19, "r²SCAN_gap_with_the_coupling_eV": 0.19, "valence_top_at": "Γ", "conduction_bottom_at": "zone-boundary point k = (0.5, 0.5, 0)", "valence_spin_splitting_meV": 0, "valence_spin_splitting_coefficient_α_eV_Å": 0.11, "conduction_spin_splitting_meV": 0, "conduction_spin_splitting_coefficient_α_eV_Å": "under 0.05"}, "measured": ["Measured on Mg2CoH5 (P4/nmm): band gap 2.0 eV (empty Mg p-states to valence band edge, X-ray absorption and emission)."], "structure": {"cell": {"a": 4.412, "c": 6.574}, "sites": [["Mg", "4b", 0, 0.5, 0], ["Co", "2a", 0, 0, 0.2413], ["H", "2a", 0, 0, 0.0084], ["H", "8c", 0.241, 0.241, 0.2632]], "relaxed_in": "r²SCAN", "starting_structure": "a calculated one from the Alexandria database"}, "ground_state": {"method": "r²SCAN", "program": "dft", "energy_above_hull_meV_per_atom": 12, "magnetic_order": "none"}, "notes_on_the_results": {"notes": ["r²SCAN's gap with the coupling, 0.19 eV, is well under HSE06's with spin–orbit coupling, 1.03, which can make the spin splittings many times too large.", "Without the coupling, neither edge is a threefold level that lies clear of the other bands, so no split-off energy is given.", "Spins at the valence edge: the band's two branches lie within 1 meV of each other. Near Γ they part by 2αk, with a linear coefficient α of 0.11 eV Å across [0 0 1] and next to nothing along it. The spins circle round the point at right angles to k, in Rashba's pattern. Their component along any one axis makes up at most 50% of their squared length, with each direction of k weighted by its splitting squared. Rashba's pattern makes up 100% of the spins' squared length, with the same weights.", "Spins at the conduction edge: the band's two branches lie within 1 meV of each other. Near the zone-boundary point k = (0.5, 0.5, 0) they have no splitting that is linear in k, or one with a coefficient under 0.05 eV Å.", "The remaining notes are on the crystal's structure and ground state.", "The crystal lies 12 meV per atom above another structure of this formula, one from the Materials Project in space group P4/nmm.", "In r²SCAN, a gap as narrow as this crystal's is often half the real one, or less."]}, "run_times": {"this_property": ["r²SCAN+SOC single point with band energies (8 atoms, 6×6×6 k-mesh, with a search for the band edges over many further k-points): 9 s on 16 vCPUs (Intel Xeon)."]}}